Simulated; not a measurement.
{"formula": "HfZr3O8", "space_group": "I-42m", "property": "band gap's change with temperature", "method": {"name": "the non-adiabatic theory of Allen, Heine and Cardona, with r²SCAN's electrons and harmonic phonons from displaced atoms in a supercell, and a learned potential's thermal expansion", "program": "VASP 6.6.1, with our DFT code for the Born charges, the electronic permittivity and the expansion's effect on the gap; UPET 0.3.1 for the learned potentials; phonopy 4.13.0 to test the phonons; and our own scripts for the force constants, the longest polar waves, Fröhlich's estimate and the expansion", "known_error": "In our tests on tetrahedral group IV, III–V and II–VI semiconductors, 12 slopes near 300 K were typically 12% off measurement, mostly too gentle, and 15 zero-point shifts 40% off (most against the values in Miglio et al., arXiv:2011.12765), mostly too large in size, but other crystals may err far more: in LiH the method missed nearly all of the gap's measured fall from 0 to 300 K."}, "notes": ["Each shift, and each change of the cell, is from the static crystal, whose atoms are at rest. A band edge's shift is positive upward in energy. The edges' wave vectors are the ground state's, and a real or warm crystal may order its valleys otherwise. Excitons, spin–orbit coupling and the phonons' anharmonicity are left out.", "The thermal expansion is by the quasi-harmonic approximation to first order, in the learned potential PET-OMAD, on a structure that the potential relaxed and DFT didn't. Its strains are put on the cell that is given, and DFT gives their effect on the gap.", "Such potentials' expansions are typically 10 to 20% off measurement, and sometimes far more, and they often err on which axis expands more.", "The phonons were calculated in one supercell, of 96 atoms and with one wave vector for its electrons, and interpolated to a mesh of 14×14×14, with a correction for longer polar waves.", "A broadening of the levels by 20 meV leaves the polar phonons' part of the slope unsure by about 20%, and usually too steep.", "The interpolation has the atoms' dipoles but not their quadrupoles, which overstates the piezoelectric coupling to sound, and can steepen the gap's fall by a few hundredths of a meV/K.", "With Hf, spin–orbit coupling can change an edge and its shift.", "Fröhlich's binding, αħω, is what the field of the polar phonons alone would give a carrier at its band edge, and is only for comparison. Its mass is the square of the mean of √m over directions and over the edge's bands, a polar phonon's energy from the edge.", "A band edge's k is in the reciprocal vectors of the cell that is given.", "The gap at 300 K is the ground state's gap without spin–orbit coupling plus the shift, so it has that gap's error.", "The remaining notes are on the crystal's structure and ground state.", "The gap in r²SCAN is typically 20 to 30% too narrow, by our tests."], "caution": "Some of these results are doubtful; see the notes after them.", "values": {"slope_at_300_K_meV_per_K": -0.65, "zero_point_shift_meV": -547, "shift_at_300_K_meV": -649, "change_from_0_to_300_K_meV": -102, "band_gap_at_300_K_in_r²SCAN_eV": 4.07, "by_vibrations_at_a_fixed_lattice": {"slope_at_300_K_meV_per_K": -0.58, "zero_point_shift_meV": -520, "shift_at_300_K_meV": -611}, "by_thermal_expansion": {"slope_at_300_K_meV_per_K": -0.07, "zero_point_shift_meV": -27, "shift_at_300_K_meV": -38}, "valence_edge_at_a_fixed_lattice": {"at": "a point near k = (0.47, 0, 0)", "slope_at_300_K_meV_per_K": 0.52, "zero_point_shift_meV": 346, "shift_at_300_K_meV": 437}, "conduction_edge_at_a_fixed_lattice": {"at": "Γ", "slope_at_300_K_meV_per_K": -0.06, "zero_point_shift_meV": -174, "shift_at_300_K_meV": -174}, "frohlich_coupling": {"hole": 3.9, "electron": 2.6}, "frohlich_binding_meV": {"hole": 259, "electron": 173}, "frohlich_mass_m_e": {"hole": 2.1, "electron": 0.96}, "mean_electronic_permittivity": 5.0, "mean_static_permittivity": 56.7, "mean_polar_phonon_meV": 66, "mean_phonon_meV": 46, "rms_displacement_along_one_axis_pm": {"O": {"0 K": 5.5, "300 K": 8.1}, "Zr": {"0 K": 3.3, "300 K": 6.5}, "Hf": {"0 K": 2.9, "300 K": 6.6}}, "volume_change_in_a_learned_potential_percent": {"0 K": 0.72, "300 K": 1.35}, "axes_change_at_300_K_in_a_learned_potential_percent": {"a": 0.41, "c": 0.52}}, "structure": {"cell": {"a": 5.084, "c": 10.444}, "sites": [["Hf", "2a", 0, 0, 0], ["Zr", "2b", 0, 0, 0.5], ["Zr", "4d", 0, 0.5, 0.25], ["O", "8i", 0.2487, 0.2487, 0.098], ["O", "8i", 0.2501, 0.2501, 0.8487]], "relaxed_in": "r²SCAN", "starting_structure": "an ordered model of a disordered alloy, made by putting other elements into a structure from the Materials Project or the Crystallography Open Database and relaxing it with the learned potential PET-OMat"}, "ground_state": {"method": "r²SCAN", "program": "our DFT code", "energy_above_hull_meV_per_atom": 32, "band_gap_eV": 4.72, "band_gap_with_spin_orbit_eV": 4.72, "magnetic_order": "none"}, "notes_on_the_results": {"notes": ["A second learned potential, PET-MAD, gives its own expansion, likewise of a structure that it relaxed, which moves the gap by −27 meV at 0 K and −41 meV at 300 K, with a slope of −0.082 meV/K.", "Halving that mesh moves the shifts at 0 and 300 K by 0 and 5 meV, and the slope by 0.03 meV/K.", "Another valley lies close to the valence edge, and may shift differently.", "The valence edge's shift was taken 0.10 Å⁻¹ from it, at the nearest point that the sums' meshes hold, which makes it less sure.", "In VASP's runs for the vibrations, the gap between the wave vectors of the ground state's edges is 4.71 eV before any shift."]}, "run_times": {"this_property": ["Our DFT code, r²SCAN single point, 8 runs (12 atoms): from 7 s to 14 s (both of those: 288 k-points) on 4 vCPUs, summing to 96 s.", "Our DFT code, r²SCAN DFPT permittivity and Born charges with their ground state (12 atoms, 75 k-points, 75-point k-mesh for the density and further k-points of its own for the field's response): 12 s on 4 vCPUs (AMD EPYC).", "The learned potential PET-OMAD, relaxation, and quasi-harmonic phonons in supercells (12-atom unit cell): 95 s on 4 vCPUs (AMD EPYC).", "Our DFT code, r²SCAN single point with band energies, 10 runs (12 atoms, 75 k-points): from 6 s (bands at 22 k-points) to 9 s (bands at 11 k-points) on 4 vCPUs (AMD EPYC), summing to 80 s.", "The learned potential PET-MAD, relaxation, and quasi-harmonic phonons in supercells (12-atom unit cell): 2.2 min on 4 vCPUs (AMD EPYC)."]}}